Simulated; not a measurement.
{"formula": "ZrV6P4", "space_group": "P-6m2", "property": "surface energy and work function", "of": {"face": "(1 1 -2 0)", "termination": "P, with 2 V at 0.21 Å beneath it as cut"}, "method": {"name": "r²SCAN on a slab", "program": "dft", "known_error": "In our r²SCAN tests on four faces of Fe and Ni, work functions were 0.25 to 1.0 eV too low, and Fe's mean surface energy matched measurement; other magnets' are untested."}, "notes": ["The surface stress is rough: in our test on one face of a metal, it went from 0.8 to 1.9 N/m with the mesh and the thickness.", "The moments are sizes, for each element's outermost atoms, however deep those lie. Each is within a sphere whose radius is about 0.4 of its atom's shortest bond, so a change in that bond at the face changes the value by that alone.", "The slab is bare and stoichiometric. A learned potential (PET-OMat) chose its cut and starting positions, from which r²SCAN relaxed it. A reconstruction may have been missed, and no other thickness was tried.", "The remaining notes are on the crystal's structure and ground state.", "r²SCAN can give a metal moments that are too large, or that the real one lacks, and can choose the wrong order."], "caution": "Some of these results are doubtful; see the notes after them.", "structure": {"cell": {"a": 7.257, "c": 3.286}, "sites": [["Zr", "1a", 0, 0, 0], ["V", "3j", 0.5323, 0.4677, 0], ["V", "3k", 0.2019, 0.7981, 0.5], ["P", "1c", "1/3", "2/3", 0], ["P", "3k", 0.819, 0.181, 0.5]], "relaxed_in": "r²SCAN", "starting_structure": "a calculated one, made by putting other elements into a structure from the Materials Project or the Crystallography Open Database and relaxing it with the learned potential PET-OMat", "slab": {"atoms": 33, "thickness_A": 10.9, "surface_cell": {"a": 3.29, "b": 12.57, "gamma": 90.0}}}, "values": {"surface_energy_J_per_m2": 2.11, "work_function_eV": 3.83, "tensile_surface_stress_averaged_over_directions_N_per_m": 0.4, "outer_atoms_move_out_from_slab_middle_A": {"P": 0.14}, "moment_within_spheres_of_topmost_atoms_μB": {"V": 1.65}, "their_moment_within_spheres_in_the_crystal_μB": {"V": {"least": 0.39, "greatest": 0.89}}}, "ground_state": {"method": "r²SCAN", "program": "dft", "energy_above_hull_meV_per_atom": 48, "magnetic_order": "ferrimagnetic"}, "notes_on_the_results": {"notes": ["The slab was started in the crystal's magnetic order, and no other was tried, but the spins of some V atoms near a face turned over.", "The cut breaks 19.4 V–V (2.75 Å), 14.5 V–P (2.42 to 2.50 Å), 9.7 Zr–P (2.81 Å) and 9.7 Zr–V (3.02 Å) bonds per nm², for the two new faces together."]}, "run_times": {"this_property": ["The learned potential PET-OMat, first guess at the structure, which DFT may not use (11 atoms): 9 s on 4 vCPUs (AMD EPYC).", "The learned potential PET-OMat, screening and relaxations of candidate slabs, 3 runs (at most 96 atoms): from 56 s (1 face) to 2.9 min (9 faces) on 16 vCPUs, summing to 4.9 min.", "r²SCAN relaxation in a fixed cell, 3 runs (spin-polarised, cell with vacuum): from 84 s (22 atoms, 55 k-points, 5 steps) to 6.1 min (55 atoms, 25 k-points, 6 steps) on 16 vCPUs (Intel Xeon), summing to 9.5 min.", "r²SCAN single point, 6 runs (spin-polarised): from 84 s (11 atoms, 1,496 k-points) to 8.4 min (55 atoms, 64 k-points, cell with vacuum) on 16 vCPUs (Intel Xeon), summing to 21 min.", "Together these used 9.4 vCPU-hours.", "These runs were for 3 cuts of its faces together."]}}